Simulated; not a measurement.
{"material": "amorphous SiO₂/largely crystalline HfO₂ with an oxide layer of 50% Dy and 50% Ge", "family": "dipole layers between amorphous silica and largely crystalline hafnia", "design": {"dopant": "Ge", "codopant": "Dy", "share": 50}, "added_cations_1e14_per_cm2": {"Dy": 3.63, "Ge": 3.63}, "method": "Learned potentials made this structure. NEP89 quenched the two films, and PET-MAD relaxed them, and then, with every mass set to 25 u, melted the middle of the stack at 5000 K, held it at 3200 K for 4.5 ps, cooled it to 1400 K in 9 ps and then to 100 K, and relaxed it. r²SCAN in our DFT code at 500 eV (PAW, Γ point, dipole correction) then relaxed it for up to 12 steps, towards 0.12 eV/Å. Atoms tagged 0 stayed where the potentials put them, and those tagged 2 moved as one body. The undoped stacks' and crystalline oxides' values were calculated beforehand in our DFT code, with the same PAW files. A threshold shift is the vacuum step of a blank, which is the same stack with a layer of HfO₂, less this stack's. The learned potential is poor for open 4f shells, so it melted Y in place of Dy, and only the DFT relaxation tells the two apart. There Dy is trivalent, with its 4f electrons held in the core, so their levels are left out of the gap.", "check_against_measurements": "This method missed its check: for six elements, differences between mean shifts were 0.32 V off, where 0.25 was allowed and predicting no change gives 0.44. That supports a large change's direction, and not its size. The other quantities are unchecked. Measured with Dy alone, in other stacks: about −0.25 V from a 1 nm cap, of which an unknown share reached the interface (Van Elshocht et al., Journal of Vacuum Science and Technology B 27, 209, 2009). No measured shift was compared for Ge.", "limits": "There is no silicon channel, gate metal or fixed charge, and the layer was put at the interface by hand. The potentials have no explicit long-range electrostatics. PET-MAD's energies favour large dipoles more than r²SCAN's do, so it probably exaggerates differences between layers. The slab's free faces can set its gap. The melt's height is fixed by an assumed volume for each oxide, which the added thickness mostly repeats.", "note": "This is one small glass. Its step scatters from glass to glass by 0.6 to 1.2 V, depending on the layer, so only the mean of many is a prediction. A state's shares are as our DFT code divides it among the atoms, and another division would give other shares.", "caution": "Some of these results are doubtful; see the notes after them.", "zero_of_the_shifts": "The blank only adds HfO₂ to HfO₂, which should shift nothing, yet its vacuum step lies 0.26 ± 0.05 V from that of the stack with no layer, for an unknown cause. So the zero of these shifts is unsure by about that much, and those from the blank were mostly more negative than the measured ones. This layer's mean shift is negative from the blank and positive from the stack with no layer, so the calculation doesn't show which way it moves a threshold.", "threshold_shift_of_all_cells_V": {"mean": -0.188, "standard_error": 0.068, "cells": 127, "mean_from_the_stack_with_no_layer": 0.074}, "r2SCAN": {"vacuum_step_hafnia_less_silica_eV": -0.283, "slab_gap_eV": 3.526, "highest_filled_state_shares": {"O": 0.96, "Si": 0.0, "Hf": 0.04, "Dy": 0.0, "Ge": 0.0}, "lowest_empty_state_shares": {"O": 0.59, "Si": 0.13, "Hf": 0.03, "Dy": 0.02, "Ge": 0.23}, "threshold_shift_V": -1.539, "largest_force_left_eV_per_angstrom": 0.107, "dopants": {"Dy": {"effective_coordination_number": 4.8, "oxygen_bond_angstrom": 2.258, "share_of_its_oxygens_on_Si": 0.33, "share_of_its_oxygens_on_Hf": 0.67}, "Ge": {"effective_coordination_number": 3.97, "oxygen_bond_angstrom": 1.759, "share_of_its_oxygens_on_Si": 0.38, "share_of_its_oxygens_on_Hf": 0.62}}, "Si_O_Si_bridges": 43, "oxygens_on_one_Si": 11, "O_O_bonds": 0}, "structure_from_the_learned_potentials": {"cell_angstrom": [10.5, 10.5, 29.0], "elements": "O O Si O O O O O O Si Si Si Si O O Si O Si O O O Si Si O O Si O O Si O O O O Si O Si Si O O Si O O O O O O O O Si O O O Si O O O O Si Si Si Si O Si Si O O O O O Si O O Hf O O Hf O Hf Hf O O O Hf Hf O O Hf O Hf O Hf O O O Hf O Hf O O O O O Hf O O O O O O O O O O O O O O O O Hf O O Hf Hf O O O Hf O O Hf Hf O O O Hf O O Hf Hf O Hf Hf Hf O Dy Ge Ge O O Ge O Ge Dy O O O O O O O O Dy Dy O O", "tags": "1100100101001000111011101110101010011110011010010110010101100001001110102121212121212111222222121111122122221112111121111112112222112222122121221111111111111111111111", "positions_angstrom": [[2.839, 2.115, 11.922], [4.474, 8.411, 9.844], [0.344, 5.976, 6.148], [9.718, 9.804, 5.337], [6.983, 3.581, 10.165], [4.152, 6.838, 7.835], [7.251, 0.693, 5.221], [0.881, 6.47, 10.647], [0.529, 8.757, 7.456], [10.376, 7.578, 13.343], [0.458, 9.596, 8.828], [3.5, 6.407, 6.408], [7.114, 6.439, 10.181], [6.832, 5.11, 6.698], [0.654, 3.058, 7.88], [5.507, 4.121, 6.567], [6.755, 10.411, 9.662], [1.514, 7.936, 11.039], [8.065, 5.862, 9.01], [6.113, 8.684, 7.841], [2.834, 1.931, 9.286], [5.56, 4.191, 9.566], [0.19, 5.291, 11.571], [4.323, 5.068, 5.951], [5.271, 6.998, 12.291], [4.544, 8.128, 11.423], [5.747, 3.843, 14.461], [5.189, 3.599, 8.075], [1.202, 2.026, 9.034], [5.562, 2.706, 5.695], [7.317, 8.011, 10.423], [8.28, 10.356, 7.424], [8.792, 8.28, 12.776], [6.818, 10.139, 8.108], [4.544, 0.043, 5.305], [3.775, 2.228, 10.617], [7.182, 3.144, 14.19], [7.575, 10.448, 11.902], [9.63, 9.388, 9.855], [5.759, 1.071, 5.858], [3.595, 9.379, 7.455], [7.609, 8.757, 16.322], [0.624, 2.259, 10.536], [9.48, 6.137, 7.078], [4.317, 3.754, 10.503], [8.721, 3.647, 7.429], [3.735, 7.748, 5.446], [1.632, 8.945, 9.787], [0.486, 8.895, 5.821], [2.976, 7.713, 11.749], [0.622, 8.557, 12.235], [1.92, 6.02, 6.626], [4.563, 8.34, 8.259], [1.399, 4.297, 12.04], [1.916, 9.595, 5.377], [5.674, 5.817, 9.712], [0.292, 7.362, 5.252], [6.121, 0.119, 11.13], [7.969, 4.183, 11.344], [8.717, 0.44, 5.953], [3.476, 9.358, 5.827], [0.119, 4.393, 5.67], [10.071, 3.192, 6.664], [1.294, 2.635, 11.991], [9.642, 1.796, 5.951], [0.574, 0.648, 8.452], [5.188, 9.535, 11.945], [5.113, 1.36, 10.903], [7.797, 3.384, 12.705], [8.234, 5.179, 7.565], [10.047, 6.056, 12.834], [5.866, 0.78, 7.454], [6.547, 5.932, 22.252], [6.818, 5.871, 19.988], [4.798, 7.046, 21.961], [3.525, 6.817, 18.513], [6.546, 4.559, 23.724], [8.417, 4.628, 19.656], [1.3, 3.269, 23.352], [8.487, 0.54, 17.921], [3.049, 4.56, 23.723], [1.505, 7.03, 14.113], [8.298, 8.519, 23.348], [6.643, 6.858, 18.283], [1.301, 9.774, 21.765], [1.623, 5.612, 17.793], [10.136, 1.702, 18.28], [10.417, 5.255, 15.907], [3.047, 5.932, 22.25], [3.048, 9.809, 23.724], [10.048, 0.686, 22.248], [10.048, 4.562, 23.725], [3.048, 2.119, 23.779], [6.548, 7.369, 23.777], [1.433, 9.745, 19.678], [1.3, 4.523, 21.768], [1.124, 6.989, 16.134], [0.047, 8.311, 17.319], [2.856, 2.36, 16.257], [10.026, 3.289, 19.479], [5.11, 7.96, 18.696], [8.296, 4.524, 21.769], [8.298, 3.268, 23.352], [4.608, 7.467, 14.795], [10.048, 2.121, 23.776], [3.047, 7.368, 23.775], [4.798, 1.797, 21.962], [10.048, 7.372, 23.776], [6.258, 1.795, 16.994], [10.036, 0.252, 20.028], [7.186, 1.546, 14.352], [8.296, 9.773, 21.764], [4.048, 10.388, 17.365], [2.849, 0.564, 20.035], [2.882, 4.896, 15.443], [4.589, 2.654, 18.689], [8.298, 7.048, 21.96], [2.25, 8.093, 19.387], [8.239, 3.611, 15.362], [7.231, 0.403, 15.908], [1.791, 3.106, 18.476], [8.022, 8.198, 18.971], [1.501, 3.901, 16.563], [6.548, 0.683, 22.252], [2.974, 5.614, 20.088], [10.095, 5.782, 20.11], [10.047, 9.812, 23.718], [1.299, 8.519, 23.348], [4.798, 9.77, 21.767], [1.3, 1.8, 21.961], [8.152, 9.947, 19.631], [1.241, 4.681, 19.682], [4.799, 4.521, 21.766], [6.549, 2.119, 23.778], [6.549, 9.81, 23.723], [4.798, 8.516, 23.35], [2.869, 7.706, 16.754], [8.298, 1.8, 21.96], [3.048, 0.683, 22.252], [3.929, 9.212, 15.766], [1.298, 7.049, 21.96], [3.111, 1.387, 18.14], [10.047, 5.934, 22.252], [4.799, 3.268, 23.35], [0.041, 2.477, 16.486], [6.615, 7.87, 14.071], [9.332, 8.906, 16.236], [8.632, 5.192, 15.948], [7.415, 3.011, 19.229], [7.617, 6.313, 15.143], [8.523, 9.084, 11.203], [7.511, 5.719, 11.575], [6.18, 1.936, 18.772], [4.771, 3.79, 16.362], [9.978, 7.855, 14.927], [9.544, 4.342, 10.914], [0.609, 2.042, 13.283], [5.069, 5.592, 17.568], [2.395, 9.94, 14.885], [8.22, 5.392, 17.683], [5.766, 9.838, 15.059], [6.472, 0.564, 19.887], [0.919, 0.928, 15.05], [3.459, 6.136, 13.649], [1.187, 0.429, 17.954], [9.406, 10.499, 15.497]]}, "structure_after_r2SCAN": {"cell_angstrom": [10.5, 10.5, 29.0], "elements": "O O Si O O O O O O Si Si Si Si O O Si O Si O O O Si Si O O Si O O Si O O O O Si O Si Si O O Si O O O O O O O O Si O O O Si O O O O Si Si Si Si O Si Si O O O O O Si O O Hf O O Hf O Hf Hf O O O Hf Hf O O Hf O Hf O Hf O O O Hf O Hf O O O O O Hf O O O O O O O O O O O O O O O O Hf O O Hf Hf O O O Hf O O Hf Hf O O O Hf O O Hf Hf O Hf Hf Hf O Dy Ge Ge O O Ge O Ge Dy O O O O O O O O Dy Dy O O", "tags": "1100100101001000111011101110101010011110011010010110010101100001001110102121212121212111222222121111122122221112111121111112112222112222122121221111111111111111111111", "positions_angstrom": [[2.783, 2.161, 11.937], [4.423, 8.427, 9.837], [0.344, 5.976, 6.148], [9.718, 9.804, 5.337], [6.944, 3.593, 10.164], [4.152, 6.838, 7.835], [7.251, 0.693, 5.221], [0.833, 6.476, 10.621], [0.529, 8.757, 7.456], [10.241, 7.604, 13.279], [0.458, 9.596, 8.828], [3.5, 6.407, 6.408], [7.074, 6.468, 10.137], [6.832, 5.11, 6.698], [0.654, 3.058, 7.88], [5.507, 4.121, 6.567], [6.695, 10.44, 9.65], [1.44, 7.949, 11.03], [8.048, 5.874, 8.992], [6.113, 8.684, 7.841], [2.812, 1.922, 9.301], [5.529, 4.198, 9.566], [0.116, 5.309, 11.549], [4.323, 5.068, 5.951], [5.154, 6.949, 12.249], [4.469, 8.116, 11.409], [5.396, 3.934, 14.292], [5.189, 3.599, 8.075], [1.186, 2.029, 9.04], [5.562, 2.706, 5.695], [7.276, 8.042, 10.342], [8.28, 10.356, 7.424], [8.684, 8.287, 12.698], [6.818, 10.139, 8.108], [4.544, 0.043, 5.305], [3.732, 2.236, 10.641], [6.843, 3.226, 14.097], [7.557, 10.484, 11.864], [9.601, 9.397, 9.807], [5.759, 1.071, 5.858], [3.595, 9.379, 7.455], [7.354, 8.818, 16.068], [0.591, 2.278, 10.525], [9.48, 6.137, 7.078], [4.287, 3.753, 10.495], [8.721, 3.647, 7.429], [3.735, 7.748, 5.446], [1.619, 8.951, 9.78], [0.486, 8.895, 5.821], [2.894, 7.766, 11.756], [0.504, 8.584, 12.171], [1.92, 6.02, 6.626], [4.563, 8.34, 8.259], [1.337, 4.335, 12.03], [1.916, 9.595, 5.377], [5.642, 5.826, 9.674], [0.292, 7.362, 5.252], [6.087, 0.123, 11.135], [7.908, 4.229, 11.342], [8.717, 0.44, 5.953], [3.476, 9.358, 5.827], [0.119, 4.393, 5.67], [10.071, 3.192, 6.664], [1.235, 2.673, 11.986], [9.642, 1.796, 5.951], [0.574, 0.648, 8.452], [5.203, 9.483, 11.947], [5.042, 1.335, 10.946], [7.674, 3.505, 12.729], [8.234, 5.179, 7.565], [9.916, 6.08, 12.764], [5.866, 0.78, 7.454], [6.113, 5.985, 22.078], [6.424, 5.902, 19.812], [4.364, 7.099, 21.787], [3.184, 6.867, 18.389], [6.112, 4.612, 23.55], [8.029, 4.654, 19.502], [0.866, 3.322, 23.178], [8.059, 0.564, 17.732], [2.615, 4.613, 23.549], [1.304, 7.048, 14.049], [7.865, 8.572, 23.174], [6.281, 6.88, 18.116], [0.867, 9.827, 21.591], [1.252, 5.693, 17.651], [9.682, 1.756, 18.109], [10.09, 5.306, 15.759], [2.613, 5.985, 22.075], [2.614, 9.862, 23.55], [9.614, 0.739, 22.074], [9.614, 4.615, 23.55], [2.614, 2.172, 23.604], [6.114, 7.422, 23.603], [1.0, 9.786, 19.495], [0.866, 4.576, 21.594], [0.82, 7.055, 16.058], [-0.252, 8.415, 17.23], [2.436, 2.346, 16.103], [9.67, 3.35, 19.308], [4.765, 8.024, 18.483], [7.862, 4.577, 21.595], [7.865, 3.321, 23.177], [4.418, 7.49, 14.753], [9.614, 2.174, 23.602], [2.613, 7.421, 23.6], [4.364, 1.85, 21.787], [9.614, 7.425, 23.602], [5.868, 1.803, 16.778], [9.602, 0.316, 19.846], [6.797, 1.618, 14.158], [7.863, 9.826, 21.59], [3.68, 10.465, 17.253], [2.405, 0.61, 19.876], [2.606, 4.892, 15.355], [4.247, 2.707, 18.496], [7.864, 7.101, 21.786], [1.903, 8.178, 19.208], [7.788, 3.629, 15.387], [6.933, 0.472, 15.712], [1.482, 3.212, 18.328], [7.635, 8.255, 18.775], [1.15, 3.954, 16.432], [6.114, 0.736, 22.077], [2.571, 5.682, 19.942], [9.676, 5.832, 19.94], [9.614, 9.865, 23.543], [0.865, 8.572, 23.174], [4.364, 9.823, 21.593], [0.866, 1.853, 21.787], [7.734, 9.987, 19.47], [0.845, 4.755, 19.523], [4.365, 4.574, 21.592], [6.115, 2.172, 23.603], [6.115, 9.863, 23.549], [4.365, 8.569, 23.176], [2.58, 7.728, 16.62], [7.864, 1.853, 21.786], [2.614, 0.736, 22.078], [3.662, 9.242, 15.689], [0.864, 7.102, 21.785], [2.725, 1.448, 18.03], [9.613, 5.987, 22.078], [4.365, 3.321, 23.176], [-0.336, 2.565, 16.367], [6.395, 7.952, 13.978], [9.073, 9.012, 16.094], [8.316, 5.224, 15.831], [7.124, 3.008, 18.921], [7.391, 6.347, 14.946], [8.478, 9.105, 11.149], [7.464, 5.77, 11.53], [5.825, 1.957, 18.551], [4.42, 3.802, 16.232], [9.796, 7.957, 14.834], [9.482, 4.335, 10.904], [0.508, 2.103, 13.26], [4.713, 5.613, 17.424], [2.136, 9.913, 14.766], [7.888, 5.478, 17.548], [5.458, 9.902, 14.932], [6.067, 0.626, 19.71], [0.74, 0.976, 15.036], [3.299, 6.131, 13.63], [0.782, 0.525, 17.785], [9.156, 10.604, 15.36]]}, "notes_on_the_results": {"known_limit": "Where our DFT code holds a lanthanide's 4f shell in the core, it uses pslibrary's PAW files with an added f projector. That projector was set by agreement with VASP, so a repeat in VASP isn't wholly independent. "}, "run_times": ["melt and quench of 2 cells with the learned potential PET-MAD, 64 runs (166 atoms): 1,964 to 5,375 s each on 4 vCPUs (AMD EPYC, Intel Xeon).", "r²SCAN relaxation in our DFT code, 128 runs (166 atoms): 105 to 1,311 s each on 16 vCPUs (AMD EPYC, Intel Xeon).", "HSE06 single point in our DFT code, 4 runs (166 atoms): 472 to 553 s each on 16 vCPUs (AMD EPYC)."]}